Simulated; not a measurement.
{"material": "A free film of tetragonal (P4₂/nmc) HfO2 with (110) faces, 8 layers of cations thick, at its crystal's own lattice, with 2 × (H2O taken up) on each face of the cell", "series": ["A free film of tetragonal (P4₂/nmc) HfO2 with (110) faces, 8 layers of cations thick, at its crystal's own lattice, with both faces ended alike. What changes is the ending.", "A free film of tetragonal (P4₂/nmc) HfO2 with (110) faces, at its crystal's own lattice, with 2 × (H2O taken up) on each face of the cell. What changes is the thickness.", "A free film of HfO2 with faces that come from the fluorite cube's {100}, 8 layers of cations thick, at its crystal's own lattice, with 2 × (H2O taken up) on each face of the cell. What changes is the phase and its face.", "A free film of a compound in the phase tetragonal (P4₂/nmc) with (110) faces, 8 layers of cations thick, at its crystal's own lattice, with 2 × (H2O taken up) on each face of the cell. What changes is the compound."], "method": "Plane-wave PAW DFT in VASP 6.6.1, with static nuclei and a 600 eV cutoff, on a neutral periodic film of Hf16O36H8 with 14 Å of vacuum and a dipole correction. It was cut from the crystal's r²SCAN+rVV10 structure (indexed on a cell of 3.565, 3.565 and 5.157 Å at 90.0°, 90.0° and 90.0°), with a face of 5.042 × 5.157 Å at 90.0°. Energies are on a 2×2 k-mesh that is shifted off Γ. Levels are on a 2×2 one with Γ, which can miss a band's edge, and so are HSE06's energies, as differences from r²SCAN+rVV10's. One-shot HSE06 is HSE06's energy and levels on r²SCAN+rVV10's orbitals, without self-consistency. There is no vibrational energy, substrate or electrode. The learned potential PET-MAD, with an electrostatic term of ours, relaxed 543 arrangements of a face on 1 cut of the crystal, with the inside held, and then 43 whole films. With its steps, r²SCAN+rVV10 relaxed 4 structures, and this is the lowest that keeps the phase. The others ended -0.02, -0.64 and -0.70 eV from it. No larger cell was searched, and no other phase unless the film fell into it. Every atom was free, with no symmetry. The other functionals' values are single points on that structure and on its crystal's. By our own marks, a film keeps its phase if at most a twentieth of its middle layers' bonds break, as few are new, and as vectors they lie within 0.3 Å of the crystal's on average, and keep 40% of the differences between their lengths. A bond that moves by over 1.2 Å counts as broken. Though it passes these marks, we count 1 of its relaxed structures as having left the phase, since another phase seems to have grown in from a face: in a layer over 4.8 Å deep, a bond is broken for each cation, and the bonds lie over 0.3 Å from the crystal's on average.", "known_errors": ["r²SCAN+rVV10's adsorption energies of water, with no vibrations, against 10 heats measured on oxides' powders: 39% off on average (our mark is 25%), and 10 are too large in size; the changes between them are 59% off (mark 50%), and 26 of 33 go the right way. This missed our marks.", "r²SCAN+rVV10's adsorption energies of water and ammonia, with no vibrations, against 6 from thermal desorption off single faces of TiO2 and MgO: 24% off on average (our mark is 25%), and 5 are too large in size; the changes between them are 40% off (mark 50%), and 6 of 6 go the right way. This met our marks.", "r²SCAN+rVV10's surface energies with water, against 7 measured on powders: 62% off on average (our mark is 25%), and 0 are too large in size; the changes between them are 92% off (mark 50%), and 13 of 17 go the right way. This missed our marks.", "The crystals' ionisation energies in HSE06, one-shot or self-consistent, against 9 from photoemission on oxides and GaN: 7% off on average (our mark is 10%), and 3 are too large in size; the changes between them are 71% off (mark 50%), and 24 of 27 go the right way. This missed our marks.", "A search with twice the effort, from another seed, found a lower form, by over 0.02 J/m², in 3 of 34 films with an ending or moved ions that keep their phase. The largest gain was 0.09 J/m², or 8% of their mean surface energy.", "The records give the forms so found, but a film with no such start may have missed as much.", "With hydrogen on the faces, the levels depend on which of several nearly tied arrangements is lowest. In 33 of our first 94 watered films with several forms, those within 0.1 eV of each other differed by over 0.5 eV in the vacuum's step, and by up to 1.9 eV, or 30% of an ionisation energy.", "In PBEsol, Quantum ESPRESSO's energies for each area differ from VASP's by 1.1% on average, in 82 of our bare films.", "On average over the 348 of our bare HfO2 films that had both, one-shot HSE06 differs from self-consistent HSE06 by 0.3% in the energy for each area, +0.05 eV (+0.6%) in the ionisation energy and +0.13 eV (+2.5%) in the gap.", "Another code, our DFT code, with its own PAW files, puts the polar, antipolar and tetragonal crystals' r²SCAN+rVV10 energies over the monoclinic's within 2.1 meV per cation of VASP's, and within 3.5%."], "doubts": ["Some of these results are doubtful; see the notes after them."], "thickness_at_the_crystal's_density_nm": 2.02, "r²SCAN+rVV10_phase": "Of the 80 bonds that its middle has as cut, it has broken 0, and it has made 0 new. As vectors they lie 0.02 Å from the crystal's, and have 99% of the differences between their lengths. The coordination there is 6.8. So it keeps its phase. It is only metastable, as another film that was found lies 0.70 eV a cell (44 meV per cation) lower in r²SCAN+rVV10, at the same lattice. Of the 80 bonds that that one's middle has as cut, it has broken 8, and it has made 0 new. As vectors they lie 0.49 Å from the crystal's, and have 100% of the differences between their lengths. The coordination there is 6.8. So it has left its phase, as it was cut. Of the compound's crystals that we calculated, each turned and strained to fit, the nearest to its middle is polar orthorhombic (Pca2₁), with the atoms a root-mean-square 0.02 Å off, and the next is rhombohedral (R3), at 0.29 Å.", "energies": {"about": "The film's energy over that of its crystal and the gases, for the area of its two faces, so it's their mean. The cell takes up 4 H2O, as free molecules at 0 K.", "surface_energy_J_per_m2": {"r²SCAN+rVV10": -0.249, "r²SCAN": -0.286, "PBEsol": -0.331, "LDA": -0.677, "one-shot HSE06": -0.137, "HSE06": -0.141}, "the_compound's_usual_phase": "monoclinic (P2₁/c)", "the_film's_energy_over_that_phase's_crystal_and_the_gases_meV_per_cation": {"r²SCAN+rVV10": 77.3, "r²SCAN": 89.5, "PBEsol": 67.8, "LDA": -22.8, "one-shot HSE06": 127.6, "HSE06": 126.1}, "its_own_crystal's_part_of_that_meV_per_cation": {"r²SCAN+rVV10": 127.8, "r²SCAN": 147.5, "PBEsol": 134.8, "LDA": 114.6, "one-shot HSE06": 155.5, "HSE06": 154.7}, "coverage": "7.69 × (H2O taken up) per nm²", "energy_of_the_change_from_the_bare_film_eV": {"for": "each (H2O taken up)", "r²SCAN+rVV10": -1.947, "r²SCAN": -1.731, "PBEsol": -1.721, "LDA": -2.286, "one-shot HSE06": -1.489, "HSE06": -1.489, "methods_agree_on_the_sign": "yes"}}, "r²SCAN+rVV10_stress": {"about": "The film's stress beyond its crystal's, as the mean of its two faces. It's positive where a face would shrink, and x is along the cell's first axis.", "surface_stress_N_per_m": {"xx": -0.96, "yy": 0.28, "xy": 0.01}}, "levels_eV": {"the_top's_vacuum_over_the_bottom's": {"r²SCAN+rVV10": -0.01, "r²SCAN": -0.01, "PBEsol": 0.0, "LDA": 0.0, "HSE06": -0.01}, "about_the_edges": "Against the vacuum beside each face. The film's own edges are its last filled and first empty levels, wherever in the film they lie. The crystal's edges are those of the bulk, placed by the mean potential at the middle layers' cations, so they leave out surface states and confinement.", "the_film's_own_edges": {"r²SCAN+rVV10": {"top": {"ionisation_energy": 5.9, "electron_affinity": 0.72}, "bottom": {"ionisation_energy": 5.9, "electron_affinity": 0.72}, "gap": 5.18}, "one-shot HSE06": {"top": {"ionisation_energy": 6.66, "electron_affinity": 0.6}, "bottom": {"ionisation_energy": 6.66, "electron_affinity": 0.6}, "gap": 6.06}, "HSE06": {"top": {"ionisation_energy": 6.63, "electron_affinity": 0.69}, "bottom": {"ionisation_energy": 6.63, "electron_affinity": 0.7}, "gap": 5.93}}, "the_crystal's_edges": {"r²SCAN+rVV10": {"top": {"ionisation_energy": 5.95, "electron_affinity": 0.78}, "bottom": {"ionisation_energy": 5.95, "electron_affinity": 0.79}, "gap": 5.17}, "one-shot HSE06": {"top": {"ionisation_energy": 6.66, "electron_affinity": 0.32}, "bottom": {"ionisation_energy": 6.67, "electron_affinity": 0.32}, "gap": 6.34}, "HSE06": {"top": {"ionisation_energy": 6.65, "electron_affinity": 0.41}, "bottom": {"ionisation_energy": 6.66, "electron_affinity": 0.41}, "gap": 6.24}}, "change_in_the_crystal's_ionisation_energy_from_the_bare_film_as_the_faces'_mean": {"r²SCAN+rVV10": -2.21, "one-shot HSE06": -2.22, "HSE06": -2.25, "methods_agree_on_the_sign": "yes"}, "a_triplet's_energy_over_this_state_in_r²SCAN+rVV10": "about 5.7. "}, "r²SCAN+rVV10_structure": {"about": "Coordinations are Hoppe's effective ones, with their weighted bond lengths. An anion's charge is Bader's, with its hydrogens'. A face's anions are those down to 1.2 Å under its outer layer of cations.", "space_group_within_0.05_A": "Pcc2", "its_cut_leaves_two_like_faces": true, "the_crystal": {"coordination": 6.8, "bond_A": 2.143, "bader_charge_e": 2.67, "anions": ["8 O on 4 cations at 2.21 Å, -1.33 e"]}, "layers_of_cations_from_the_top": {"coordination": [7.7, 6.3, 6.9, 6.7, 6.8, 6.9, 6.3, 7.7], "bond_A": [2.184, 2.121, 2.15, 2.142, 2.142, 2.15, 2.121, 2.184], "bader_charge_e": [2.7, 2.66, 2.67, 2.67, 2.67, 2.67, 2.66, 2.7]}, "spacings_between_them_A": [2.521, 2.516, 2.522, 2.52, 2.522, 2.516, 2.521], "their_changes_from_the_crystal's_percent": [0.0, -0.2, 0.0, 0.0, 0.0, -0.2, 0.0], "each_face's_anions_and_any_foreign_ones_inside": {"top": ["4 OH on 2 cations at 2.20 Å, -0.68 e"], "bottom": ["4 OH on 2 cations at 2.20 Å, -0.68 e"]}, "cell_A": [[5.042, 0.0, 0.0], [0.0, 5.157, 0.0], [0.0, 0.0, 35.7]], "fractional_positions": {"H": "0.2553 0.2383 0.8046; 0.2353 0.7383 0.8046; 0.5475 0.9656 0.7842; 0.9435 0.4656 0.7841; 0.9435 0.9656 0.2159; 0.5474 0.4657 0.2158; 0.2353 0.2383 0.1954; 0.2554 0.7382 0.1954", "O": "0.3098 0.1710 0.7807; 0.1811 0.6710 0.7807; 0.6788 0.8297 0.7781; 0.8122 0.3296 0.7781; 0.2281 0.2960 0.7134; 0.2628 0.7960 0.7134; 0.7642 0.7051 0.7117; 0.7268 0.2051 0.7117; 0.2488 0.2007 0.6414; 0.2422 0.7006 0.6414; 0.7405 0.7966 0.6407; 0.7508 0.2966 0.6407; 0.2474 0.7984 0.5708; 0.2443 0.2983 0.5708; 0.7471 0.7012 0.5706; 0.7446 0.2013 0.5705; 0.7462 0.7984 0.5001; 0.2461 0.7012 0.5000; 0.2461 0.2012 0.5000; 0.7462 0.2984 0.5000; 0.7449 0.7011 0.4295; 0.7472 0.2011 0.4295; 0.2445 0.7982 0.4292; 0.2475 0.2983 0.4292; 0.7509 0.7965 0.3593; 0.7408 0.2965 0.3593; 0.2425 0.2005 0.3586; 0.2490 0.7006 0.3586; 0.7269 0.7051 0.2883; 0.7643 0.2050 0.2883; 0.2629 0.2961 0.2866; 0.2282 0.7961 0.2866; 0.8122 0.8297 0.2219; 0.6787 0.3297 0.2219; 0.1811 0.1711 0.2193; 0.3098 0.6711 0.2193", "Hf": "0.5027 0.5037 0.7470; 0.9881 0.0037 0.7470; 0.9972 0.4955 0.6764; 0.4936 0.9955 0.6764; 0.9945 0.0000 0.6060; 0.4967 0.5001 0.6060; 0.4957 0.9993 0.5353; 0.9960 0.4994 0.5353; 0.9961 0.9993 0.4647; 0.4958 0.4992 0.4647; 0.4968 0.0000 0.3941; 0.9947 0.4999 0.3941; 0.4938 0.4954 0.3236; 0.9974 0.9955 0.3236; 0.9882 0.5037 0.2530; 0.5027 0.0037 0.2530"}}, "notes_on_the_results": {"doubts": ["Any faces with which it leaves its phase are passed over, so its faces needn't be those that it has at other thicknesses.", "The bare film that its change counts from is only metastable, 0.70 J/m² over one that has left the phase, in r²SCAN+rVV10.", "No barrier towards the lower film was calculated, so this one may only rest on a shoulder on the way there."]}, "run_times": ["a crystal's r²SCAN+rVV10 relaxation in VASP, with steps from PET-MAD, 6 runs (12 atoms): 264 to 519 s each on 8 vCPUs (AMD EPYC).", "a search of the faces with the learned potential PET-MAD, 5 runs (48 to 60 atoms): 222 to 490 s each on 16 vCPUs (AMD EPYC, Intel Xeon).", "a film's r²SCAN+rVV10 relaxation in VASP, with steps from PET-MAD, 18 runs (48 to 60 atoms): 342 to 2,262 s each on 16 vCPUs (AMD EPYC, Intel Xeon).", "relaxations with the learned potential PET-MAD, 4 runs (48 to 60 atoms): 48 to 181 s each on 8 vCPUs (AMD EPYC, Intel Xeon).", "a film's single points in VASP, in r²SCAN+rVV10, r²SCAN, PBEsol and the LDA, with Bader's charges by critic2, 2 runs (48 to 60 atoms): 973 to 1,096 s each on 16 vCPUs (AMD EPYC).", "a film's r²SCAN+rVV10 single point in VASP, as a triplet (60 atoms): 3,890 s on 16 vCPUs (AMD EPYC).", "a film's one-shot HSE06 single point in VASP, after one in r²SCAN+rVV10, 2 runs (48 to 60 atoms): 445 to 748 s each on 16 vCPUs (AMD EPYC).", "a film's HSE06 single point in VASP, after one in r²SCAN+rVV10, 2 runs (48 to 60 atoms): 2,597 to 4,449 s each on 32 vCPUs (AMD EPYC, Intel Xeon).", "a crystal's single points in VASP, in r²SCAN+rVV10, r²SCAN, PBEsol and the LDA, with Bader's charges by critic2, 2 runs (12 atoms): 212 to 288 s each on 8 vCPUs (AMD EPYC).", "a crystal's one-shot HSE06 single point in VASP, after one in r²SCAN+rVV10, 3 runs (12 atoms): 132 to 157 s each on 8 vCPUs (AMD EPYC).", "a crystal's HSE06 single point in VASP, after one in r²SCAN+rVV10 (12 atoms): 391 s on 16 vCPUs (Intel Xeon).", "a crystal's HSE06 single point in VASP, after one in r²SCAN+rVV10, 2 runs (12 atoms): 583 to 947 s each on 32 vCPUs (AMD EPYC).", "a crystal's r²SCAN+rVV10 relaxation in VASP, with steps from PET-MAD, 3 runs (12 to 24 atoms): 415 to 482 s each on 16 vCPUs (AMD EPYC).", "a crystal's single points in VASP, in r²SCAN+rVV10, r²SCAN, PBEsol and the LDA, with Bader's charges by critic2 (12 atoms): 176 s on 16 vCPUs (AMD EPYC).", "a molecule's r²SCAN+rVV10 relaxation in VASP, and its single points in the other functionals (3 atoms): 457 s on 16 vCPUs (AMD EPYC)."]}